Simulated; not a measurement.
{"formula": "KNaTeF6", "space_group": "P312", "property": "electric field gradients and quadrupole couplings", "method": {"name": "r²SCAN", "program": "dft", "known_error": "In our tests on 74 crystals, 83 quadrupole couplings of various elements lay typically 10% from the measured ones, and within 25% four times in five, though small ones can be far off."}, "notes": ["The gradients are for atoms at rest. Vzz is the tensor's principal value of largest size. A coupling is the size of eQVzz/h, for the isotope's tabulated quadrupole moment Q (Stone, IAEA, INDC(NDS)-0833, 2021).", "Spin–orbit coupling is left out, which can move the gradients at and beside Te. In our tests it moved some heavy elements' by next to nothing, and Bi's in Bi₂Se₃ by over half.", "The remaining notes are on the crystal's structure and ground state.", "The gap of a halide in r²SCAN is typically 25 to 35% too narrow, by our tests.", "With spin–orbit coupling a gap in r²SCAN is usually too narrow, so it needn't be nearer the real one than the gap without."], "values": {"sites": {"K": {"Vzz_1e21_V_per_m2": -0.08, "asymmetry": 0.0, "isotope": "39K", "quadrupole_coupling_size_MHz": 0.116, "highest_NQR_line_MHz": 0.058}, "Na": {"Vzz_1e21_V_per_m2": 0.52, "asymmetry": 0.0, "Vzz_axis": "along c", "isotope": "23Na", "quadrupole_coupling_size_MHz": 1.31, "highest_NQR_line_MHz": 0.655}, "Te": {"Vzz_1e21_V_per_m2": 2.26, "asymmetry": 0.0}, "F": {"Vzz_1e21_V_per_m2": 8.71, "asymmetry": 0.09}}}, "structure": {"cell": {"a": 5.898, "c": 5.419}, "sites": [["K", "1a", 0, 0, 0], ["Na", "1d", "1/3", "2/3", 0.5], ["Te", "1f", "2/3", "1/3", 0.5], ["F", "6l", 0.381, 0.0277, 0.7097]], "relaxed_in": "r²SCAN", "starting_structure": "a calculated one from the Alexandria database"}, "ground_state": {"method": "r²SCAN", "program": "dft", "energy_above_hull_meV_per_atom": 97, "magnetic_order": "none"}, "run_times": {"this_property": ["r²SCAN single point with electric field gradients (9 atoms, 7×7×7 k-mesh): 10 s on 4 vCPUs (Intel Xeon)."]}}